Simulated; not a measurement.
{"formula": "Ca5Pd6P6", "space_group": "Pmma", "property": "electric field gradients and quadrupole couplings", "method": {"name": "r²SCAN", "program": "dft", "known_error": "In our tests on 74 crystals, 83 quadrupole couplings of various elements lay typically 10% from the measured ones, and within 25% four times in five, though small ones can be far off."}, "notes": ["The gradients are for atoms at rest. Vzz is the tensor's principal value of largest size. A coupling is the size of eQVzz/h, for the isotope's tabulated quadrupole moment Q (Stone, IAEA, INDC(NDS)-0833, 2021). A site's number counts its element's sites in the structure's order."], "values": {"sites": {"Ca1": {"Vzz_1e21_V_per_m2": 1.27, "asymmetry": 0.79, "Vzz_axis": "at 69° to its shortest bond (to Pd)", "isotope": "43Ca", "quadrupole_coupling_size_MHz": 1.25, "highest_NQR_line_MHz": 0.25}, "Ca2": {"Vzz_1e21_V_per_m2": -0.65, "asymmetry": 0.28, "Vzz_axis": "along its bonds to P and Pd", "isotope": "43Ca", "quadrupole_coupling_size_MHz": 0.645, "highest_NQR_line_MHz": 0.137}, "Ca3": {"Vzz_1e21_V_per_m2": 1.14, "asymmetry": 0.41, "Vzz_axis": "along b", "isotope": "43Ca", "quadrupole_coupling_size_MHz": 1.12, "highest_NQR_line_MHz": 0.236}, "Pd1": {"Vzz_1e21_V_per_m2": null}, "Pd2": {"Vzz_1e21_V_per_m2": null}, "Pd3": {"Vzz_1e21_V_per_m2": null}, "Pd4": {"Vzz_1e21_V_per_m2": null}, "Pd5": {"Vzz_1e21_V_per_m2": null}, "Pd6": {"Vzz_1e21_V_per_m2": null}, "P1": {"Vzz_1e21_V_per_m2": -3.13, "asymmetry": 0.39}, "P2": {"Vzz_1e21_V_per_m2": 5.78, "asymmetry": 0.16}, "P3": {"Vzz_1e21_V_per_m2": 5.7, "asymmetry": 0.02}, "P4": {"Vzz_1e21_V_per_m2": -3.36, "asymmetry": 0.3}, "P5": {"Vzz_1e21_V_per_m2": 2.22, "asymmetry": 0.37}, "P6": {"Vzz_1e21_V_per_m2": 1.24, "asymmetry": 0.11}}}, "structure": {"cell": {"a": 8.209, "b": 4.085, "c": 19.091}, "sites": [["Ca", "2a", 0, 0, 0], ["Ca", "4i", 0.0011, 0, 0.3702], ["Ca", "4j", 0.0075, 0.5, 0.1821], ["Pd", "2d", 0, 0.5, 0.5], ["Pd", "2e", 0.25, 0, 0.1211], ["Pd", "2e", 0.25, 0, 0.5012], ["Pd", "2f", 0.25, 0.5, 0.3064], ["Pd", "2f", 0.25, 0.5, 0.6987], ["Pd", "2f", 0.25, 0.5, 0.9328], ["P", "2e", 0.25, 0, 0.2455], ["P", "2e", 0.25, 0, 0.7577], ["P", "2e", 0.25, 0, 0.8736], ["P", "2f", 0.25, 0.5, 0.0582], ["P", "2f", 0.25, 0.5, 0.4278], ["P", "2f", 0.25, 0.5, 0.5753]], "relaxed_in": "r²SCAN", "starting_structure": "a calculated one from the Materials Project"}, "ground_state": {"method": "r²SCAN", "program": "dft", "energy_above_hull_meV_per_atom": 1, "magnetic_order": "none"}, "notes_on_the_results": {"notes": ["In 10²¹ V/m², Vzz comes out as +5.9 (asymmetry 0.21) at Pd1, +10.8 (asymmetry 0.16) at Pd2, +5.56 (asymmetry 0.47) at Pd3, +12.5 (asymmetry 0.25) at Pd4, +15.0 (asymmetry 0.31) at Pd5 and +12.6 (asymmetry 0.47) at Pd6. That isn't given as a value, since it's what is left of large parts that cancel, on which our codes have disagreed.", "At P1, P2, P3, P4, P5 and P6, a coarser mesh of k-points may change the gradient by up to a quarter, or by 0.04 × 10²¹ V/m² where it is small."]}, "run_times": {"this_property": ["r²SCAN single point with electric field gradients, 2 runs (34 atoms): 35 s (100 k-points) and 47 s (160 k-points) on 16 vCPUs (AMD EPYC)."]}}